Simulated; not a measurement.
{"formula": "CaEuPBr", "space_group": "R3m", "property": "optical response and colour of a metal", "method": {"name": "r²SCAN+rVV10", "program": "dft", "known_error": "In our tests on 21 metals, its reflectance near 633 nm missed the measured one by 4 percentage points in the median, but by 19 to 28 in copper, TiN and AuAl₂, and in an earlier test by 38 in VN."}, "notes": ["The spectrum is that of independent particles, without local fields or spin–orbit coupling. The free electrons' damping isn't calculated, but taken as 0.1 eV. The transitions between bands are smeared by 0.1 eV, and their lifetimes, which would smooth peaks and dips, are left out.", "A reflectance is a flat surface's at normal incidence, and the colour is that of its mirror reflection in daylight. They and ε are means over polarisations. The film is free-standing and has that mean ε, and the sunlight is AM1.5G. The sphere is far smaller than the wavelength, and a value for a range is a mean over photon energy.", "These are the figures of the magnetic order that is given, and can change much with that order. The plasma energy and colour can be far off if the moments are false. r²SCAN+rVV10 misplaces the f levels of Eu, so the transitions from or to them are unreliable.", "The remaining notes are on the crystal's structure and ground state.", "r²SCAN can make the volume of a compound of divalent Eu 5% too small."], "caution": "Some of these results are doubtful; see the notes after them.", "values": {"unscreened_plasma_energy_of_free_electrons_eV": null, "polarisation_of_plasmon_and_onset": "none, as they are those of the mean ε", "lowest_plasmon_eV": null, "interband_onset_eV": null, "reflectance_percent": {"450 nm": 24, "550 nm": 22, "633 nm": 21, "650 nm": 20}, "permittivity_at_633_nm": {"ε1": 7.0, "ε2": 1.3}, "interband_ε2": {"0.5 eV": 6.7, "0.75 eV": 4.6, "1 eV": 3.4, "1.25 eV": 2.1, "1.5 eV": 1.1, "2 eV": 1.5, "3 eV": 4.4, "5 eV": 4.5}, "colour_CIELAB": {"L*": 54, "a*": 0, "b*": -3, "C*": 3}, "sunlight_absorbed_by_an_opaque_piece_percent": 79, "daylight_through_a_10_nm_film_percent": 72, "width_of_hyperbolic_range_eV": 0.0, "absorption_of_a_small_sphere_in_water_um2_per_um3": {"400 to 700 nm": 6.6, "700 to 1350 nm": 3.4}, "mean_interband_ε2_from_800_to_2500_nm": 3.3}, "structure": {"cell": {"a": 4.25, "c": 21.191}, "sites": [["Ca", "3a", 0, 0, 0], ["Eu", "3a", 0, 0, 0.4736], ["P", "3a", 0, 0, 0.7343], ["Br", "3a", 0, 0, 0.239]], "relaxed_in": "r²SCAN+rVV10", "starting_structure": "a calculated one from the Open Quantum Materials Database"}, "ground_state": {"method": "r²SCAN+rVV10", "program": "dft", "energy_above_hull_meV_per_atom": 8, "magnetic_order": "ferromagnetic", "kind_of_order_is_decided_in_this_method": false}, "notes_on_the_results": {"notes": ["In this method it is a semimetal, whose few free carriers depend on how the Fermi level is smeared. Their plasma energy comes out about 0.4 eV (0.5 across c and 0.4 along c), which is too rough to count as a value, and the plasmon gets none either.", "Up to 8 eV, the mean ε₂ of the transitions between bands has local peaks of 6.3 at 4.2 eV and 6.1 at 6.6 eV. It is already over 1 at 0.3 eV, the lowest energy that is looked at, so no onset is given.", "At 633 nm, depending on the polarisation, it reflects 22% across c and 19% along c, a contrast of 3 points.", "Between 0.5 and 5 eV, a small sphere of it in water absorbs with its most prominent peak at 1.16 eV, where its cross-section for each volume is 4.8 μm² per μm³ and ε is 4.1 + 3.2i for the polarisation that absorbs most. By 5 eV that cross-section has risen further, to 33. The sphere's plasmon needs ε₁ near −3.5 and a small ε₂.", "From 7.76 eV to 8 eV, the highest that is looked at, ε₁ is negative for one polarisation and positive for another, and that is the widest of several such stretches. But to count as hyperbolic it has to be larger in size than ε₂ in both, and no such range is 0.05 eV wide. Within that stretch it comes nearest at 7.99 eV, where ε is −0.97 + 4.3i across c and 1.8 + 4.8i along c.", "The remaining notes are on the crystal's structure and ground state.", "The magnetic order is undecided, since the lowest states are too close to rank with confidence.", "r²SCAN puts europium's filled 4f states too high, which often closes a gap, and then makes its magnetic order unreliable. In that functional the crystal's electrons nearly fill whole bands, so the real one may well be a semiconductor.", "r²SCAN+rVV10 can choose the wrong magnetic order in a metal."]}, "run_times": {"this_property": ["r²SCAN+rVV10 single point with independent-particle optics (4 atoms, 2,048 k-points, 72 bands, k·p interpolation between the k-points, spin-polarised): 60 s on 16 vCPUs (Intel Xeon)."]}}